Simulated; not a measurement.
{"formula": "Co2NiSi", "space_group": "I-4m2", "property": "orbital make-up of the electronic states", "method": {"name": "r²SCAN, with Löwdin's projections of the states", "program": "our DFT code", "known_error": "In our tests on 61 crystals, our DFT code and VASP agreed within 0.05 eV on a centre and 1 point on a share nine times in ten, but another choice of orbitals often changes a share by 10 to 60% of itself, and typically moves a centre by 0.1 eV, or by 0.3 for an early metal's d and 0.7 for a metal's p."}, "notes": ["Our DFT code projects the states on free atoms' orbitals, made orthogonal by Löwdin's method, and our own script averages over energy, so counts and shares are approximate.", "A shell's centre is the mean energy of the middle 80% of its filled states, over all its element's atoms, and its marks are the means around their 10% and 90% points. Its count includes its share of the bonds, so a formally empty shell has one too.", "Energies are from the Fermi level, and states are counted down to −12 eV, or −17 for Si 3p. A shell may have gaps between its marks, so its centre is a mean and needn't be a level. Weight in a distant band can pull a mark far out, and the centre too.", "Densities of states are of both spins, and are converged to about 5%, except beside narrow peaks and in dips. Those at the Fermi level are averaged over about 0.1 eV, so beside a steep edge they take in its tail.", "The rest of the states lies in shells that aren't named, such as most elements' outer s, or in no orbital, as between the atoms. Most metals' empty p shells aren't projected on, so their neighbours' counts and shares take in part of that weight.", "The remaining notes are on the crystal's structure and ground state.", "r²SCAN puts the magnetic metals Cr, Fe and Co too low in energy beside many of their compounds, so one that has been made can seem unstable, most of all where that element is among its competing phases.", "r²SCAN can give a metal moments that are too large, or that the real one lacks, and can choose the wrong order."], "values": {"filled_shells": {"Co 3d": {"electrons_per_atom": 7.9, "centre_eV": -2.42, "lower_mark_eV": -4.8, "upper_mark_eV": -0.6}, "Ni 3d": {"electrons_per_atom": 8.9, "centre_eV": -2.49, "lower_mark_eV": -4.6, "upper_mark_eV": -0.9}, "Si 3p": {"electrons_per_atom": 3.2, "centre_eV": -5.07, "lower_mark_eV": -7.4, "upper_mark_eV": -1.8}}, "states_at_the_fermi_level_per_eV_per_atom": 0.73, "mean_states_per_eV_per_atom_in_ranges_from_the_fermi_level": {"−1.5 to 0 eV": 1.27, "−0.3 to 0 eV": 0.68, "0 to 0.3 eV": 0.63, "0 to 1.5 eV": 0.66}, "shares_at_the_fermi_level_percent": {"Co 3d": 70, "Ni 3d": 13, "Si 3p": 9, "the rest": 8}, "states_at_the_fermi_level_per_eV_per_atom_of_its_element": {"Co 3d": 1.02, "Ni 3d": 0.39, "Si 3p": 0.26}}, "structure": {"cell": {"a": 3.561, "c": 6.63}, "sites": [["Co", "2a", 0, 0, 0], ["Co", "2c", 0, 0.5, 0.25], ["Ni", "2b", 0, 0, 0.5], ["Si", "2d", 0, 0.5, 0.75]], "relaxed_in": "r²SCAN", "starting_structure": "a calculated one from the Alexandria database"}, "ground_state": {"method": "r²SCAN", "program": "our DFT code", "energy_above_hull_meV_per_atom": 75, "magnetic_order": "ferromagnetic"}, "notes_on_the_results": {"notes": ["Within 1.5 eV of the Fermi level the density of states, per eV and atom and averaged over about 0.1 eV, is highest (2.02) at −1.15 eV. Within 1.5 eV of the Fermi level it is lowest (0.37) at +0.40 eV."]}, "run_times": {"this_property": ["Our DFT code, r²SCAN single point with density of states (4 atoms, 11×11×11 k-mesh, 21×21×21 k-mesh for the density of states, spin-polarised): 20 s on 16 vCPUs (AMD EPYC)."]}}